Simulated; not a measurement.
{"formula": "Pt2GaSn", "space_group": "Pnma", "property": "plasma frequency and Fermi velocity", "method": {"name": "r²SCAN", "program": "The DFT code and BoltzTraP2 26.3.1", "known_error": "In our tests on 28 metals, its plasma frequencies missed the measured ones by 13% in the median and were mostly too high, most of all in the magnets Fe and FeSn, at 1.7 and 2.6 times the measured."}, "notes": ["BoltzTraP2 interpolated the bands from 5858 irreducible k-points. The sums over the Fermi surface are at 300 K, without spin–orbit coupling. The plasma frequency is Drude's, unscreened. All electrons are taken to have one mean free path λ, which isn't calculated. Correlations that make electrons heavier are left out."], "values": {"plasma_frequency_eV": 5.5, "rms_fermi_velocity_1e5_m_per_s": 7.85, "resistivity_times_mean_free_path_1e-16_ohm_m2": 13.9, "lowest_plasma_frequency_eV": 5.06, "highest_plasma_frequency_eV": 5.81, "resistivity_times_mean_free_path_along_best_axis_1e-16_ohm_m2": 12.0, "resistivity_times_mean_free_path_along_worst_axis_1e-16_ohm_m2": 15.9}, "structure": {"cell": {"a": 6.623, "b": 5.479, "c": 8.046}, "sites": [["Pt", "8d", 0.21, 0.0019, 0.1049], ["Ga", "4c", 0.3828, 0.25, 0.3418], ["Sn", "4c", 0.4327, 0.25, 0.8714]], "relaxed_in": "r²SCAN", "starting_structure": "a calculated one from the Alexandria database"}, "ground_state": {"method": "r²SCAN", "program": "dft", "energy_above_hull_meV_per_atom": 13, "magnetic_order": "none"}, "notes_on_the_results": {"notes": ["The plasma frequency is 5.81 eV along c, 5.61 along a and 5.06 along b, with a root mean square of 5.50. On their own k-mesh, these sums have 0.34 states per eV and atom at the Fermi level.", "The resistivity times λ is 12.0 × 10⁻¹⁶ Ω m² along c, 14.5 along a and 15.9 along b, with a harmonic mean of 13.9."]}, "run_times": {"this_property": ["r²SCAN single point with band energies, 19 runs (16 atoms, 160 k-points): from 21 s (bands at 54 k-points) to 2.5 min (bands at 810 k-points) on 16 vCPUs (Intel Xeon), summing to 24 min.", "BoltzTraP2, band interpolation and Boltzmann transport, 5 runs (16 atoms): from 6 s (7 bands, 54 irreducible k-points) to 34 s (9 bands, 2,130 irreducible k-points) on 4 vCPUs (AMD EPYC), summing to 75 s.", "BoltzTraP2, band interpolation and Boltzmann transport (16 atoms, 9 bands, 5,858 irreducible k-points): 1.7 min on 32 vCPUs (AMD EPYC).", "Together these used 7.3 vCPU-hours."]}}